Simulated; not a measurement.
{"material": "HfO2 with Sr on 6.25% of the cation sites and compensating vacancies on 3.12% of the O sites, with the dopants in quasi-random arrangement 2, stress-free", "series": ["HfO2 with 2 Sr on cation sites and 2 anion vacancies, in a cell of 32 formula units, stress-free: the dopants' arrangement changes"], "method": "Plane-wave PAW DFT in our DFT code, with static nuclei, in a neutral periodic cell of 32 formula units, Hf30Sr2O62. Structures were searched with the learned potential PET-MAD, which also proposed the steps, and relaxed on r²SCAN+rVV10's forces at the k-point (¼, ¼, ¼). Values in r²SCAN, PBEsol and LDA are each relaxed again in that functional, on its own lattice, and HSE06's are single points on the r²SCAN+rVV10 structures. Energies, gaps and charges are taken on four k-points that include Γ, after a search for lower electronic states, which also tries spin in the main method, and in the others if the gap is narrow. A gap is between the last filled and the first empty level there, a defect's included. The smooth cutoff is centred at 570 eV, or 510 eV in HSE06. The cell's edges are free and its angles held. The polar phase's long axis is a, its polar and spacer layers alternate along b, and its polar axis is c. Space groups are those of the pure oxides. The starting state was tested for a plateau by relaxing its atoms further, towards 0.001 eV/Å, and then its cell if they moved, and any fall of over 0.5 meV per formula unit was kept. The reversed states and any minimum on a route weren't tested so. The cations are in one fixed quasi-random arrangement. Coordinations are Hoppe's effective ones, with their weighted bond lengths. The dopants' and vacancies' sites aren't searched again in the reversed state, so it can differ in energy. Uniform reversal is a climbing elastic band on which the rows of anions along c are held in step, as is the ions' net shift along a and b. The atoms are otherwise free. A barrier is its top over the starting state. That top wasn't tested for a second unstable direction, so a lower way may lie beside it. The polarisation is half the charge that a reversal moves along c, by Berry phases. Those phases, and the images' and the reversed state's energies, are at (¼, ¼, ¼). The steepest slope is the field along c at which the band's own path would run downhill throughout. Nothing is relaxed in a field, so it only estimates the intrinsic coercive field. Real films switch by nuclei and moving walls, at lower fields. The free path holds no atoms, and its barrier depends on the cell's size. It was searched with PET-MAD, on which its way between the saddles rests. The other methods have only the saddle that is highest in the main one.", "known_errors": ["The checks against measurements give mean differences, for r²SCAN+rVV10 unless another method is named. Our marks were set beforehand. A value's is in brackets, and changes between compositions or stresses have to be within 50% of their size, with 80% going the right way.", "The polarisation by the tetragonal route, against spontaneous ones inferred from Y-doped HfO2 films: 12% off on 3 values (mark 20%). This met our marks.", "That polarisation, against √3 times the remanent one of (111) HfO2 films with Ce, Y or Zr: 2.1 times as large on 5 values (mark 20%); the changes are 46% off; 2 of 2 go the right way. This missed our marks. A remanent value counts only the part of a film that is polar and switches.", "The steepest slope of a uniform reversal's energy against its polarisation, on the route where it's least, against the coercive fields along c of (111) HfO2 films with Ce, Y or Zr: 7.7 times as large on 5 values (mark 50%). This missed our marks. Films switch by nuclei and moving walls.", "Barriers have no measured values. Other dopants weren't checked, nor the effects of vacancies or strain.", "VASP's r²SCAN+rVV10 differs by 4% on 22 barriers (of 74 meV per formula unit on average).", "In undoped crystals, on 24 barriers (of 106 meV per formula unit on average), the differences from the RPA are 5% for r²SCAN+rVV10, 7% for r²SCAN, 5% for PBEsol, 9% for LDA and 12% for HSE06.", "The free path is searched twice, the second time harder, and the lower sound one is kept. ", "Our DFT code warns that the Berry phases' mesh is coarse, but 2×2×4 k-points changed 15 polarisations by 0.3% at most.", "Another quasi-random arrangement of the dopants changed 48 uniform barriers by 11% on average, and 37 meV per formula unit at most."], "doubts": ["Some of these results are doubtful; see the notes after them."], "starting_state": {"r²SCAN+rVV10": {"a_b_c_A": [5.247, 5.077, 5.084], "volume_per_cation_site_A3": 33.86, "by_element": {"Sr": {"coordination": 6.6, "bond_A": 2.469, "bader_charge_e": 1.6}, "Hf": {"coordination": 6.4, "bond_A": 2.119, "bader_charge_e": 2.72}, "O": {"coordination": 3.2, "bond_A": 2.123, "bader_charge_e": -1.37}}, "mean_anion_shifts_from_fluorite_A": {"tetragonal_along_a": 0.324, "polar_along_c": 0.208, "antipolar_along_c": 0.22}}, "gap_eV": {"r²SCAN+rVV10": 4.63, "HSE06": 5.79}}, "uniform_reversal": {"by the tetragonal structure": {"motion": "The threefold oxygens go back through their fluorite sites, and the same layers end polar.", "barrier_meV_per_formula_unit": {"r²SCAN+rVV10": 19.1, "r²SCAN": 19.5, "HSE06": 15.7}, "polarisation_uC_per_cm2": {"r²SCAN+rVV10": 42.0, "r²SCAN": 40.5, "PBEsol": 42.1, "LDA": 42.1}, "steepest_slope_as_a_field_there_and_back_MV_per_cm": {"r²SCAN+rVV10": [6.8, 8.5], "r²SCAN": [6.7, 8.8], "PBEsol": [6.8, 7.9], "LDA": [7.3, 7.5]}, "reversed_state's_energy_meV_per_formula_unit": {"r²SCAN+rVV10": 7.8, "r²SCAN": 8.3, "PBEsol": 8.0, "LDA": 8.7}, "r²SCAN+rVV10": {"tetragonal_minimum": "a distorted one, in which only 36% of the Hf and Zr that could have eight bonds keep them", "anions'_mean_travel_against_the_cations_A": 0.464, "effective_charge_of_an_anion_over_that_travel_e": -1.98, "images": {"charge_switched_uC_per_cm2": [0.0, 5.8, 12.3, 19.9, 26.9, 34.1, 41.1, 49.3, 59.2, 67.6, 74.0, 78.9, 84.1], "energy_meV_per_formula_unit": [0.0, 4.2, 12.7, 17.1, 13.0, 4.7, 0.1, 8.8, 19.2, 18.8, 15.4, 7.8], "largest_force_left_eV_per_A": 0.04}}, "top": {"r²SCAN+rVV10": {"a_b_c_A": [5.23, 5.094, 5.094], "volume_per_cation_site_A3": 33.93, "by_element": {"Sr": {"coordination": 6.6, "bond_A": 2.47, "bader_charge_e": 1.6}, "Hf": {"coordination": 6.3, "bond_A": 2.117, "bader_charge_e": 2.73}, "O": {"coordination": 3.2, "bond_A": 2.122, "bader_charge_e": -1.37}}, "mean_anion_shifts_from_fluorite_A": {"tetragonal_along_a": 0.304, "polar_along_c": -0.158, "antipolar_along_c": -0.145}}, "gap_eV": {"r²SCAN+rVV10": 4.56, "HSE06": 5.73}}}, "with the layers changing roles": {"motion": "The spacer layers turn polar as the polar ones turn into spacers. Halfway is the Pbcn structure, or the tetragonal one where the antipolar shift vanishes.", "barrier_meV_per_formula_unit": {"r²SCAN+rVV10": 100.6, "r²SCAN": 73.0, "PBEsol": 95.2, "HSE06": 62.3}, "HSE06_along_the_band": {"about": "The r²SCAN+rVV10 top is image 6, where the start is 0. HSE06 was run on each inner image whose r²SCAN+rVV10 energy over the start is positive and exceeds 80% of HSE06's at that top, and its highest counts as its top. Its own path wasn't relaxed.", "energy_by_image_meV_per_formula_unit": {"3": 50.1, "4": 60.9, "5": 54.8, "6": 51.4, "7": 54.3, "8": 62.3, "9": 57.6, "10": 41.5}}, "another_way": "In r²SCAN+rVV10 this band keeps an antipolar shift halfway, as the Pbcn structure does. A second band to the same state, begun by the tetragonal structure, has a barrier of 30.1 meV per formula unit. So this route's other values aren't for the lowest way to that state.", "polarisation_uC_per_cm2": {"r²SCAN+rVV10": 39.4, "r²SCAN": 38.5, "PBEsol": 39.7, "LDA": 39.1}, "steepest_slope_as_a_field_there_and_back_MV_per_cm": {"r²SCAN+rVV10": [17.6, 17.7], "r²SCAN": [14.2, 15.1], "PBEsol": [17.7, 17.0]}, "reversed_state's_energy_meV_per_formula_unit": {"r²SCAN+rVV10": 15.7, "r²SCAN": 15.7, "PBEsol": 13.0, "LDA": 12.2}, "no_field": "In LDA the band takes another way, or is too irregular for one.", "antipolar_shift_near_halfway_A": {"r²SCAN+rVV10": 0.32, "r²SCAN": 0.35, "PBEsol": 0.31, "LDA": 0.02}, "r²SCAN+rVV10": {"anions'_mean_travel_against_the_cations_A": 0.433, "effective_charge_of_an_anion_over_that_travel_e": -1.99, "images": {"charge_switched_uC_per_cm2": [0.0, 7.1, 16.2, 25.9, 33.6, 38.9, 39.1, 41.1, 48.3, 56.8, 65.3, 72.6, 78.9], "energy_meV_per_formula_unit": [0.0, 7.8, 35.1, 70.7, 93.8, 100.4, 100.8, 100.1, 95.8, 79.2, 53.6, 27.0, 15.7], "largest_force_left_eV_per_A": 0.07}}, "top": {"r²SCAN+rVV10": {"a_b_c_A": [5.609, 5.009, 5.164], "volume_per_cation_site_A3": 36.27, "by_element": {"Sr": {"coordination": 4.9, "bond_A": 2.379, "bader_charge_e": 1.6}, "Hf": {"coordination": 5.6, "bond_A": 2.076, "bader_charge_e": 2.73}, "O": {"coordination": 2.8, "bond_A": 2.082, "bader_charge_e": -1.37}}, "mean_anion_shifts_from_fluorite_A": {"tetragonal_along_a": 0.521, "polar_along_c": -0.003, "antipolar_along_c": 0.334}}, "gap_eV": {"r²SCAN+rVV10": 4.22, "HSE06": 5.35}}}, "across the cation planes": {"motion": "The threefold oxygens go on through a plane of cations, by the Pbcm structure. That moves charge the opposite way to the other two routes.", "barrier_meV_per_formula_unit": {"r²SCAN+rVV10": 231.2, "r²SCAN": 245.2, "PBEsol": 221.5, "LDA": 216.3, "HSE06": 260.5}, "polarisation_uC_per_cm2": {"r²SCAN+rVV10": 74.2, "r²SCAN": 74.9, "PBEsol": 74.6, "LDA": 77.3}, "steepest_slope_as_a_field_there_and_back_MV_per_cm": {"r²SCAN+rVV10": [23.5, 21.4], "r²SCAN": [24.7], "PBEsol": [23.3, 20.7], "LDA": [22.3, 20.5]}, "reversed_state's_energy_meV_per_formula_unit": {"r²SCAN+rVV10": 30.0, "r²SCAN": 32.2, "PBEsol": 28.5, "LDA": 28.2}, "r²SCAN+rVV10": {"anions'_mean_travel_against_the_cations_A": 0.799, "effective_charge_of_an_anion_over_that_travel_e": -2.03, "images": {"charge_switched_uC_per_cm2": [0.0, 6.8, 14.2, 25.3, 40.3, 58.4, 78.7, 96.6, 113.6, 128.1, 138.3, 144.1, 148.5], "energy_meV_per_formula_unit": [0.0, 8.3, 32.7, 81.5, 153.3, 212.7, 231.0, 216.1, 173.0, 114.6, 70.6, 44.2, 30.0], "largest_force_left_eV_per_A": 0.08}}, "top": {"r²SCAN+rVV10": {"a_b_c_A": [5.282, 5.023, 4.981], "volume_per_cation_site_A3": 33.05, "by_element": {"Sr": {"coordination": 5.9, "bond_A": 2.404, "bader_charge_e": 1.58}, "Hf": {"coordination": 6.1, "bond_A": 2.115, "bader_charge_e": 2.7}, "O": {"coordination": 3.1, "bond_A": 2.113, "bader_charge_e": -1.36}}, "mean_anion_shifts_from_fluorite_A": {"tetragonal_along_a": 0.386, "polar_along_c": 0.624, "antipolar_along_c": 0.639}}, "gap_eV": {"r²SCAN+rVV10": 3.69, "HSE06": 4.8}}}}, "easiest_uniform_route": {"r²SCAN+rVV10": "by the tetragonal structure", "r²SCAN": "by the tetragonal structure", "HSE06": "by the tetragonal structure", "note": "r²SCAN+rVV10 counts the second band with the layers changing roles. The other methods have only the first bands."}, "lowest_free_path_found": {"search": "PET-MAD relaxed 14 paths, towards 3 reversed states. The one that was kept, by its r²SCAN+rVV10 top, began as the route by the tetragonal structure, taken as a moving front. It has 2 high summits in PET-MAD, of which r²SCAN+rVV10 refined 1. No path began from the second, lower band with the layers changing roles, which might have led to a lower one.", "barrier_meV_per_formula_unit": {"r²SCAN+rVV10": 10.1, "r²SCAN": 10.0, "PBEsol": 10.1, "LDA": 11.2, "HSE06": 10.8}, "note": "Its rows of oxygen are in step at its top, as at a saddle of uniform reversal, though a single atom can lead the motion there. That top is lower than the bands above found.", "r²SCAN+rVV10": {"barrier_eV_per_cell": 0.32, "rows_of_oxygen_at_the_top": {"under a fifth of the way": 0, "on their way": 0, "over four fifths of the way": 8}}, "top": {"r²SCAN+rVV10": {"a_b_c_A": [5.271, 5.055, 5.084], "volume_per_cation_site_A3": 33.87, "by_element": {"Sr": {"coordination": 6.0, "bond_A": 2.437, "bader_charge_e": 1.59}, "Hf": {"coordination": 6.4, "bond_A": 2.12, "bader_charge_e": 2.72}, "O": {"coordination": 3.2, "bond_A": 2.123, "bader_charge_e": -1.37}}, "mean_anion_shifts_from_fluorite_A": {"tetragonal_along_a": 0.346, "polar_along_c": -0.245, "antipolar_along_c": -0.264}}, "gap_eV": {"r²SCAN+rVV10": 4.62, "HSE06": 5.76}}}, "changes": {"from": "HfO2 with Sr on 6.25% of the cation sites and compensating vacancies on 3.12% of the O sites, stress-free", "the barrier to uniform reversal by the tetragonal structure, in meV per formula unit": {"r²SCAN+rVV10": -53.4, "HSE06": -47.0, "methods_agree_on_the_sign": "yes among these, but there is no value in r²SCAN and LDA", "note": "The other case's record lists a doubt on this."}, "the barrier to uniform reversal with the layers changing roles, in meV per formula unit": "Not compared, as the two cases' bands pass by different structures halfway.", "the barrier to uniform reversal across the cation planes, in meV per formula unit": {"r²SCAN+rVV10": 87.9, "r²SCAN": 92.9, "PBEsol": 78.5, "LDA": 74.3, "HSE06": 95.2, "methods_agree_on_the_sign": "yes"}, "the barrier on the lowest free path found, in meV per formula unit": {"methods_agree_on_the_sign": "yes", "note": "The two paths lead to different reversed states, by different routes, which the methods can rank differently. The two paths differ in kind, as only one has its rows in step at its top."}, "the polarisation that reverses by the tetragonal structure, in μC/cm²": {"r²SCAN+rVV10": 1.0, "r²SCAN": 0.9, "PBEsol": 0.4, "methods_agree_on_the_sign": "yes among these, but there is no value in LDA", "note": "The other case's record lists a doubt on this."}, "the polarisation that reverses across the cation planes, in μC/cm²": {"r²SCAN+rVV10": 11.2, "r²SCAN": 10.5, "PBEsol": 11.3, "LDA": 14.3, "methods_agree_on_the_sign": "yes"}}, "r²SCAN+rVV10_structure_at_the_top_by_the_tetragonal_structure": {"cell_A": [[10.461, 0.0, 0.0], [0.0, 10.187, 0.0], [0.0, 0.0, 10.188]], "fractional_positions": {"Sr": "0.0155 0.9826 0.0297; 0.0047 0.2559 0.2580", "Hf": "0.9838 0.0152 0.5276; 0.0124 0.2401 0.7811; 0.9819 0.5159 0.0175; 0.9854 0.5022 0.5288; 0.9924 0.7488 0.2831; 0.0073 0.7447 0.7720; 0.2674 0.0150 0.2762; 0.2580 0.0063 0.7676; 0.2662 0.2450 0.0004; 0.2315 0.2379 0.5224; 0.2582 0.4952 0.2735; 0.2540 0.5035 0.7683; 0.2531 0.7515 0.0030; 0.2259 0.7493 0.5142; 0.4943 0.9842 0.0104; 0.4864 0.0010 0.5231; 0.5144 0.2524 0.2751; 0.5142 0.2366 0.7718; 0.4846 0.5004 0.0286; 0.4798 0.5032 0.5267; 0.5046 0.7372 0.2839; 0.5097 0.7301 0.7768; 0.7544 0.9934 0.2937; 0.7645 0.0068 0.7850; 0.7450 0.2596 0.0092; 0.7347 0.2434 0.5272; 0.7618 0.5037 0.2791; 0.7614 0.5082 0.7748; 0.7349 0.7442 0.0369; 0.7307 0.7442 0.5342", "O": "0.1762 0.1389 0.1417; 0.1203 0.1004 0.4033; 0.1316 0.1099 0.6485; 0.1324 0.1227 0.8875; 0.1149 0.4586 0.1389; 0.1745 0.3612 0.3800; 0.0734 0.3501 0.6184; 0.1626 0.3605 0.8716; 0.1011 0.7575 0.1214; 0.0975 0.6173 0.3988; 0.1370 0.6143 0.6527; 0.1129 0.6165 0.9022; 0.1665 0.8539 0.3512; 0.0664 0.8484 0.6063; 0.1578 0.8586 0.8592; 0.4399 0.1199 0.1457; 0.3634 0.1499 0.3937; 0.3860 0.1345 0.6461; 0.3741 0.1192 0.8920; 0.3468 0.3792 0.1273; 0.4237 0.4067 0.3595; 0.3234 0.3957 0.6151; 0.4112 0.3739 0.8786; 0.3778 0.6375 0.1396; 0.3517 0.6406 0.3931; 0.3850 0.6393 0.6445; 0.3638 0.6186 0.8906; 0.3169 0.9093 0.1016; 0.4161 0.9001 0.3600; 0.3165 0.9032 0.6014; 0.4008 0.8711 0.8675; 0.7359 0.1271 0.1533; 0.6044 0.1086 0.3951; 0.6367 0.1082 0.6522; 0.6161 0.1148 0.9079; 0.5918 0.3529 0.1105; 0.6711 0.3470 0.3634; 0.5680 0.3444 0.6065; 0.6636 0.3535 0.8495; 0.6303 0.6133 0.1542; 0.6032 0.6074 0.4047; 0.6340 0.6078 0.6543; 0.6108 0.6066 0.9048; 0.5825 0.8587 0.1354; 0.6525 0.8502 0.3846; 0.5667 0.8490 0.6270; 0.6519 0.8619 0.8883; 0.8517 0.1310 0.4067; 0.8850 0.1408 0.6554; 0.8703 0.1413 0.9037; 0.8485 0.3847 0.1214; 0.9061 0.4155 0.3795; 0.8213 0.3976 0.6197; 0.9118 0.3943 0.8719; 0.8810 0.6264 0.1473; 0.8434 0.6539 0.3914; 0.8847 0.6378 0.6443; 0.8567 0.6421 0.8956; 0.8386 0.8708 0.1485; 0.9184 0.9044 0.3741; 0.8147 0.9026 0.6155; 0.9037 0.8868 0.8553"}}, "notes_on_the_results": {"doubts": ["The cell that is listed as the polar phase is strongly distorted, and lies 26% of the way to the tetragonal phase. The other energies count from it.", "The free path reaches the same state as the route by the tetragonal structure over a lower top whose rows are also in step, so that band's barrier may be only an upper bound. The rest of the free path needn't be uniform, though.", "A force of 0.07 eV/Å is left in the top of the route with the layers changing roles.", "In LDA the band with the layers changing roles settled on another way than in r²SCAN+rVV10, so its top (22.0 meV per formula unit) isn't counted as this route's barrier.", "In r²SCAN+rVV10 the band with the layers changing roles turns sharply at its highest image, which thus wasn't climbing when the band ended. So that barrier is only that image's height, and may be no saddle's.", "On the route across the cation planes, in r²SCAN+rVV10, r²SCAN, PBEsol and LDA, an atom ends on another site than its own, as when it fills a vacancy. That hop is part of the route's energies and of the charge that it moves."]}, "run_times": ["tighter r²SCAN+rVV10 relaxations of the phases in our DFT code, 5 runs (94 atoms): 57 to 83 s each on 8 vCPUs (AMD EPYC, Intel Xeon).", "one route's r²SCAN+rVV10 relaxations and elastic bands in our DFT code, with starts and steps from PET-MAD, 5 runs (94 atoms): 805 to 2,069 s each on 8 vCPUs (Intel Xeon).", "a search for paths with PET-MAD, and its r²SCAN+rVV10 saddles in our DFT code, 2 runs (94 atoms): 1,025 to 1,254 s each on 16 vCPUs (AMD EPYC, Intel Xeon).", "r²SCAN+rVV10 single points in our DFT code, with a search for lower electronic states and Bader charges (94 atoms): 1,984 s on 8 vCPUs (Intel Xeon).", "the phases, bands and saddle relaxed again in r²SCAN, in our DFT code, with steps from PET-MAD (94 atoms): 1,943 s on 8 vCPUs (Intel Xeon).", "tighter r²SCAN relaxations of the phases in our DFT code (94 atoms): 315 s on 8 vCPUs (Intel Xeon).", "r²SCAN single points in our DFT code, with a search for lower electronic states (94 atoms): 2,724 s on 8 vCPUs (Intel Xeon).", "the phases, bands and saddle relaxed again in PBEsol, in our DFT code, with steps from PET-MAD (94 atoms): 2,233 s on 8 vCPUs (Intel Xeon).", "tighter PBEsol relaxations of the phases in our DFT code (94 atoms): 228 s on 8 vCPUs (Intel Xeon).", "PBEsol single points in our DFT code, with a search for lower electronic states (94 atoms): 266 s on 8 vCPUs (Intel Xeon).", "the phases, bands and saddle relaxed again in LDA, in our DFT code, with steps from PET-MAD (94 atoms): 2,540 s on 8 vCPUs (Intel Xeon).", "tighter LDA relaxations of the phases in our DFT code (94 atoms): 190 s on 8 vCPUs (Intel Xeon).", "LDA single points in our DFT code, with a search for lower electronic states (94 atoms): 352 s on 8 vCPUs (Intel Xeon).", "HSE06 single points in our DFT code, with a search for lower electronic states (94 atoms): 3,065 s on 16 vCPUs (AMD EPYC).", "r²SCAN+rVV10 single points in our DFT code, with a search for lower electronic states and Berry phases (94 atoms): 3,339 s on 8 vCPUs (Intel Xeon).", "r²SCAN single points in our DFT code, with a search for lower electronic states and Berry phases (94 atoms): 2,633 s on 8 vCPUs (Intel Xeon).", "PBEsol single points in our DFT code, with a search for lower electronic states and Berry phases (94 atoms): 707 s on 8 vCPUs (Intel Xeon).", "LDA single points in our DFT code, with a search for lower electronic states and Berry phases (94 atoms): 458 s on 8 vCPUs (AMD EPYC).", "r²SCAN+rVV10 single points in our DFT code, with a search for lower electronic states (94 atoms): 313 s on 8 vCPUs (Intel Xeon).", "HSE06 single points in our DFT code, with a search for lower electronic states (94 atoms): 73 s on one H100."]}